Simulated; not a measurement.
{"formula": "Mg3PdZn", "space_group": "C2/m", "property": "plasma frequency and Fermi velocity", "method": {"name": "r²SCAN", "program": "The DFT code and BoltzTraP2 26.3.1", "known_error": "In our tests on 28 metals, its plasma frequencies missed the measured ones by 13% in the median and were mostly too high, most of all in the magnets Fe and FeSn, at 1.7 and 2.6 times the measured."}, "notes": ["BoltzTraP2 interpolated the bands from 7547 irreducible k-points. The sums over the Fermi surface are at 300 K, without spin–orbit coupling. The plasma frequency is Drude's, unscreened. All electrons are taken to have one mean free path λ, which isn't calculated. Correlations that make electrons heavier are left out."], "structure": {"cell": {"a": 13.497, "b": 4.591, "c": 5.696, "beta": 97.9}, "sites": [["Mg", "4i", 0.0117, 0, 0.2531], ["Mg", "4i", 0.2078, 0, 0.651], ["Mg", "4i", 0.3836, 0, 0.0319], ["Pd", "4i", 0.1975, 0, 0.1484], ["Zn", "4i", 0.4054, 0, 0.5289]], "relaxed_in": "r²SCAN", "starting_structure": "a calculated one from the Alexandria database"}, "values": {"plasma_frequency_eV": 6.74, "rms_fermi_velocity_1e5_m_per_s": 10.6, "resistivity_times_mean_free_path_1e-16_ohm_m2": 11.8, "lowest_plasma_frequency_eV": 6.47, "highest_plasma_frequency_eV": 7.08, "resistivity_times_mean_free_path_along_best_axis_1e-16_ohm_m2": 10.6, "resistivity_times_mean_free_path_along_worst_axis_1e-16_ohm_m2": 12.6}, "ground_state": {"method": "r²SCAN", "program": "dft", "energy_above_hull_meV_per_atom": 58, "magnetic_order": "none"}, "notes_on_the_results": {"notes": ["The plasma frequency is 7.08 eV along b, 6.64 at 28° from the normal to the ab plane and 6.47 at 7° from [10−1], with a root mean square of 6.74. On their own k-mesh, these sums have 0.27 states per eV and atom at the Fermi level.", "The resistivity times λ is 10.6 × 10⁻¹⁶ Ω m² along b, 12.4 at 12° from [101] and 12.6 at 28° from c, with a harmonic mean of 11.8."]}, "run_times": {"this_property": ["r²SCAN single point with band energies, 13 runs (10 atoms, 270 k-points): from 9 s (bands at 119 k-points) to 34 s (bands at 1,887 k-points) on 16 vCPUs (AMD EPYC), summing to 4.5 min.", "BoltzTraP2, band interpolation and Boltzmann transport, 4 runs (10 atoms, 6 bands): from 14 s (321 irreducible k-points) to 35 s (2,482 irreducible k-points) on 4 vCPUs, summing to 82 s.", "BoltzTraP2, band interpolation and Boltzmann transport (10 atoms, 6 bands, 7,547 irreducible k-points): 2.6 min on 32 vCPUs (AMD EPYC).", "Together these used 2.7 vCPU-hours."]}}